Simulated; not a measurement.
{"formula": "C30H30N8O6", "space_group": "P-1", "property": "Bader charges", "method": {"name": "r²SCAN+rVV10, with Bader's analysis of the density", "program": "our DFT code", "known_error": "In our tests on over 100 crystals, our DFT code's and VASP's mean charges of an element differed by 0.01 e in the median, and by about 0.3 e at most, in perchlorates, where our DFT code's match a calculation with all the electrons."}, "notes": ["Sites are numbered by element in the order of the structure's list, and are given only where an element's atoms differ by 0.05 e or more.", "A Bader charge is not an oxidation state: in a salt it's usually smaller, and in an alloy it also counts how the atoms share the space.", "Our own script averages the atoms' charges, and gives any maximum of the density on a bond between two like atoms of a non-metal or metalloid to those atoms.", "The remaining notes are on the crystal's structure and ground state.", "In a crystal of molecules, the gap in r²SCAN+rVV10 was typically 35 to 45% narrower than by G₀W₀ in our tests."], "structure": {"cell": {"a": 5.892, "b": 7.071, "c": 16.706, "alpha": 91.16, "beta": 80.55, "gamma": 81.46}, "sites": [["C", "2i", -0.0154, 0.0292, 0.2518], ["C", "2i", 0.0098, 0.5751, 0.2621], ["C", "2i", 0.1001, 0.9645, 0.4656], ["C", "2i", 0.1039, 0.1468, 0.0992], ["C", "2i", 0.1783, 0.9102, 0.7973], ["C", "2i", 0.1644, 0.2221, 0.0165], ["C", "2i", 0.2022, 0.6142, 0.12], ["C", "2i", 0.2089, 0.555, 0.2022], ["C", "2i", 0.2189, 0.0223, 0.2207], ["C", "2i", 0.2223, 0.4577, 0.3595], ["C", "2i", 0.281, 0.0813, 0.1423], ["C", "2i", 0.2957, 0.8325, 0.4943], ["C", "2i", 0.4225, 0.4858, 0.225], ["C", "2i", 0.4286, 0.4351, 0.3044], ["C", "2i", 0.492, 0.2223, 0.5702], ["H", "2i", 0.0746, 0.0158, 0.6879], ["H", "2i", 0.0355, 0.8871, 0.4188], ["H", "2i", 0.1586, 0.3624, 0.7513], ["H", "2i", 0.1847, 0.742, 0.9869], ["H", "2i", 0.1693, 0.0859, 0.4362], ["H", "2i", 0.1997, 0.3996, 0.5951], ["H", "2i", 0.2206, 0.4225, 0.4225], ["H", "2i", 0.2387, 0.7001, 0.5169], ["H", "2i", 0.3617, 0.9081, 0.7748], ["H", "2i", 0.3692, 0.6209, 0.0813], ["H", "2i", 0.3533, 0.8983, 0.546], ["H", "2i", 0.3482, 0.9691, 0.2574], ["H", "2i", 0.4089, 0.6189, 0.6757], ["H", "2i", 0.4194, 0.5276, 0.8198], ["H", "2i", 0.4605, 0.0788, 0.1138], ["O", "2i", 0.3383, 0.3579, 0.5476], ["O", "2i", 0.364, 0.2373, 0.986], ["O", "2i", 0.4622, 0.149, 0.6359], ["N", "2i", 0.0068, 0.6627, 0.0953], ["N", "2i", 0.0172, 0.5284, 0.3385], ["N", "2i", 0.0262, 0.7267, 0.0193], ["N", "2i", 0.1224, 0.8505, 0.8719]], "relaxed_in": "r²SCAN+rVV10", "starting_structure": "a measured one from the Crystallography Open Database"}, "values": {"mean_charges_e": {"C": 0.39, "H": 0.14, "O": -1.24, "N": -1.07}, "charges_of_unlike_sites_e": {"C1": -0.04, "C2": 0.56, "C3": 0.04, "C4": 0.54, "C5": 0.57, "C6": 1.52, "C7": 0.65, "C8": 0.01, "C9": -0.04, "C10": 0.51, "C11": -0.02, "C12": -0.01, "C13": -0.03, "C14": -0.01, "C15": 1.66, "H1": 0.08, "H2": 0.0, "H3": 0.11, "H4": 0.47, "H5": 0.01, "H6": 0.63, "H7": 0.1, "H8": 0.05, "H9": 0.06, "H10": 0.13, "H11": 0.05, "H12": 0.1, "H13": 0.08, "H14": 0.1, "H15": 0.12, "N1": -0.76, "N2": -1.35, "N3": -0.86, "N4": -1.31}, "mean_basin_volumes_Å3": {"C": 9.2, "H": 5.8, "O": 18.0, "N": 14.5}}, "ground_state": {"method": "r²SCAN+rVV10", "program": "our DFT code", "energy_above_hull_meV_per_atom": 223, "magnetic_order": "none"}, "run_times": {"this_property": ["Our DFT code, r²SCAN+rVV10 single point with Bader charges (74 atoms, 60 k-points): 68 s on 16 vCPUs (Intel Xeon)."]}}